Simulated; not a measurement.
{"formula": "MoNiPt14", "space_group": "P4/mmm", "property": "electric field gradients and quadrupole couplings", "method": {"name": "r²SCAN", "program": "dft", "known_error": "In our tests on 74 crystals, none a known magnet or with a U, 83 quadrupole couplings lay typically 10% from the measured ones, but small ones can be far off, and in four salts with nearly degenerate d orbitals Fe's Mössbauer splittings were mostly 1.6 to 3 times too large."}, "notes": ["Spin–orbit coupling is left out, which can move the gradients at and beside Pt. In our tests it moved some heavy elements' by next to nothing, and Bi's in Bi₂Se₃ by over half.", "The gradients are those of the magnetic state, whose order, uneven filling of the orbitals or slight distortion can give a site a gradient or an asymmetry that the structure's symmetry forbids.", "The remaining notes are on the crystal's structure and ground state.", "r²SCAN can give a metal moments that are too large, or that the real one lacks, and can choose the wrong order."], "caution": "Some of these results are doubtful; see the notes after them.", "values": {"sites": null}, "structure": {"cell": {"a": 5.529, "c": 7.869}, "sites": [["Mo", "1a", 0, 0, 0], ["Ni", "1c", 0.5, 0.5, 0], ["Pt", "1b", 0, 0, 0.5], ["Pt", "1d", 0.5, 0.5, 0.5], ["Pt", "2e", 0, 0.5, 0.5], ["Pt", "2f", 0, 0.5, 0], ["Pt", "8r", 0.25, 0.25, 0.2411]], "relaxed_in": "r²SCAN", "starting_structure": "a calculated one from the Alexandria database"}, "ground_state": {"method": "r²SCAN", "program": "dft", "energy_above_hull_meV_per_atom": 21, "magnetic_order": "antiferromagnetic"}, "notes_on_the_results": {"notes": ["The gradients are for atoms at rest. Vzz is the tensor's principal value of largest size, in 10²¹ V/m², and η its asymmetry. A site's number counts its element's sites in the structure's order. None is given as a value, since a gradient at Pt didn't settle.", "At Pt1, Vzz = +1.88 along c and η = 0.", "At Pt2, Vzz = −2.84 along c and η = 0.", "The gradient at Pt3 didn't settle, since its Vzz of about +3.01 changes by 0.83 on a coarser mesh of k-points.", "At Pt4, Vzz = +7.92 at right angles to c (towards a neighbouring Mo) and η = 0.34.", "At Pt5, Vzz = +3.52 along its bonds to Mo and Pt and η = 0.05. A coarser mesh of k-points changes it by 7%.", "By Löwdin's projections, Pt2's d orbitals hold 9.03 electrons, and dxy + dx²−y² − (dxz + dyz)/2 − dz² is −0.10, with z along the axis of Vzz; Pt4's d orbitals hold 8.91 electrons, and dxy + dx²−y² − (dxz + dyz)/2 − dz² is +0.10, with z along the axis of Vzz; Pt5's d orbitals hold 8.93 electrons, and dxy + dx²−y² − (dxz + dyz)/2 − dz² is +0.05, with z along the axis of Vzz. These counts move charge from anions to cations, so they compare only between sites with like neighbours, and to about 0.03 electron. A positive imbalance makes Vzz more positive, but uneven p orbitals, which aren't counted, often outweigh it.", "Vzz at other sites: Mo −0.29, Ni +8.61. Vzz at Mo is unsure, since it changes much with the k-points.", "At another element's site that isn't called unsure, a coarser mesh of k-points may change the gradient by up to a quarter, or by 0.04 × 10²¹ V/m² where it is small."]}, "run_times": {"this_property": ["r²SCAN single point with electric field gradients, 2 runs (32 atoms, spin-polarised, 800 eV cutoff): 1.8 min (128 k-points) and 3.8 min (200 k-points) on 16 vCPUs.", "r²SCAN single point (32 atoms, 432 k-points, spin-polarised): 93 s on 16 vCPUs (AMD EPYC).", "Together these used 1.9 vCPU-hours."]}}